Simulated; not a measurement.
{"formula": "MgHfCoPt", "space_group": "F-43m", "property": "altermagnetism and spin splitting", "method": {"name": "r²SCAN", "program": "dft", "known_error": "Its classing of a given order agreed with a second analysis for all 137 antiferromagnets in our tests, so it is as sure as the calculated order and structure."}, "notes": ["The values leave out spin–orbit coupling.", "The remaining notes are on the crystal's structure and ground state.", "r²SCAN puts the magnetic metals Cr, Fe and Co too low in energy beside many of their compounds, so one that has been made can seem unstable, most of all where that element is among its competing phases.", "r²SCAN can give a metal moments that are too large, or that the real one lacks, and can choose the wrong order."], "structure": {"cell": {"a": 6.345}, "sites": [["Mg", "4a", 0, 0, 0], ["Hf", "4b", 0.5, 0.5, 0.5], ["Co", "4c", 0.25, 0.25, 0.25], ["Pt", "4d", 0.75, 0.75, 0.75]], "relaxed_in": "r²SCAN", "starting_structure": "a calculated one from the Alexandria database"}, "values": {"is_altermagnet": false, "largest_spin_moment_within_a_sphere_μB": 1.55}, "ground_state": {"method": "r²SCAN", "program": "dft", "energy_above_hull_meV_per_atom": 15, "magnetic_order": "antiferromagnetic"}, "notes_on_the_results": {"notes": ["In the calculated order, spins are opposed in 2/3 of the Co–Co pairs at 4.49 Å and in none at 6.34 Å. The real crystal's pattern can be another.", "It isn't an altermagnet, since a translation takes one spin's atoms to the other's, which makes the two spins' bands the same at every k-point. None of the orders that were searched is one."]}}